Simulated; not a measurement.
{"material": "amorphous SiO₂/largely crystalline HfO₂ with an oxide layer of 50% Pb and 50% Ti", "family": "dipole layers between amorphous silica and largely crystalline hafnia", "design": {"dopant": "Ti", "codopant": "Pb", "share": 50}, "added_cations_1e14_per_cm2": {"Pb": 3.63, "Ti": 3.63}, "method": "Learned potentials made this structure. NEP89 quenched the two films, and PET-MAD relaxed them, and then, with every mass set to 25 u, melted the middle of the stack at 5000 K, held it at 3200 K for 4.5 ps, cooled it to 1400 K in 9 ps and then to 100 K, and relaxed it. r²SCAN at 500 eV (PAW, Γ point, dipole correction) then relaxed it for up to 12 steps, towards 0.12 eV/Å. Atoms tagged 0 stayed where the potentials put them, and those tagged 2 moved as one body. The undoped stacks' and crystalline oxides' values were calculated beforehand in the DFT code, with the same PAW files. A threshold shift is the vacuum step of a blank, which is the same stack with a layer of HfO₂, less this stack's.", "check_against_measurements": "This method missed its check: for six elements, differences between mean shifts were 0.32 V off, where 0.25 was allowed and predicting no change gives 0.44. That supports a large change's direction, and not its size. The other quantities are unchecked. No measured shift was compared for Pb. Measured with Ti alone, in other stacks: about +0.25 V for 1 nm of its oxide (Maeng et al., Applied Physics Letters 96, 082905, 2010).", "limits": "There is no silicon channel, gate metal or fixed charge, and the layer was put at the interface by hand. The potentials have no explicit long-range electrostatics. PET-MAD's energies favour large dipoles more than r²SCAN's do, so it probably exaggerates differences between layers. The slab's free faces can set its gap. The melt's height is fixed by an assumed volume for each oxide, which the added thickness mostly repeats.", "note": "This is one small glass. Its step scatters from glass to glass by 0.6 to 1.2 V, depending on the layer, so only the mean of many is a prediction. A state's shares are as the DFT code divides it among the atoms, and another division would give other shares.", "zero_of_the_shifts": "The blank only adds HfO₂ to HfO₂, which should shift nothing, yet its vacuum step lies 0.26 ± 0.05 V from that of the stack with no layer, for an unknown cause. So the zero of these shifts is unsure by about that much, and those from the blank were mostly more negative than the measured ones.", "threshold_shift_of_all_cells_V": {"mean": -0.456, "standard_error": 0.061, "cells": 127, "mean_from_the_stack_with_no_layer": -0.196}, "r2SCAN": {"vacuum_step_hafnia_less_silica_eV": -0.884, "slab_gap_eV": 3.078, "highest_filled_state_shares": {"O": 0.7, "Si": 0.02, "Hf": 0.01, "Pb": 0.24, "Ti": 0.03}, "lowest_empty_state_shares": {"O": 0.2, "Si": 0.01, "Hf": 0.0, "Pb": 0.01, "Ti": 0.77}, "threshold_shift_V": -0.709, "largest_force_left_eV_per_angstrom": 1.372, "dopants": {"Pb": {"effective_coordination_number": 3.92, "oxygen_bond_angstrom": 2.403, "share_of_its_oxygens_on_Si": 0.36, "share_of_its_oxygens_on_Hf": 0.57}, "Ti": {"effective_coordination_number": 4.01, "oxygen_bond_angstrom": 1.839, "share_of_its_oxygens_on_Si": 0.33, "share_of_its_oxygens_on_Hf": 0.47}}, "Si_O_Si_bridges": 43, "oxygens_on_one_Si": 10, "O_O_bonds": 0}, "structure_from_the_learned_potentials": {"cell_angstrom": [10.5, 10.5, 29.0], "elements": "O O O Si O O Si O O Si Si Si O O Si Si O Si O Si O Si Si Si O O Si O Si O O O Si Si O O Si O O Si O O Si O O O O O O O O O O Si O Si Si O O Si O O O O O O O O Si O O O O O O O Hf Hf Hf Hf Hf Hf O Hf O Hf O O O O Hf O Hf O O O Hf O O Hf O O O O O O Hf Hf O O O O Hf Hf O O O O O O O O O O Hf O O O O O Hf Hf Hf Hf O Hf O Hf O O O O O Hf O O O Pb O O Ti Pb Ti Pb O Ti O Pb O O O O Ti O", "tags": "10010000100000111011110111110010001010000100001011110011000110000111010121122221211111121222112222112211111121212121211121222121221122221212122111111111111111111111", "positions_angstrom": [[0.211, 1.271, 12.057], [1.394, 6.51, 7.35], [8.62, 4.161, 5.092], [0.273, 6.584, 10.988], [8.257, 10.079, 8.632], [5.277, 7.773, 5.564], [3.845, 8.242, 6.132], [9.301, 0.424, 6.531], [5.319, 8.541, 9.869], [4.896, 7.31, 8.843], [1.675, 0.043, 8.718], [8.517, 4.153, 8.22], [9.757, 8.275, 7.264], [2.667, 0.768, 7.681], [8.684, 10.026, 10.194], [5.414, 1.65, 10.903], [5.248, 2.422, 12.291], [6.628, 7.547, 6.418], [4.14, 6.408, 9.984], [1.638, 9.166, 16.23], [4.114, 1.959, 9.906], [6.14, 9.018, 11.154], [4.367, 3.67, 6.135], [2.767, 9.088, 13.382], [10.211, 9.667, 10.538], [9.83, 7.402, 12.041], [8.733, 4.589, 11.203], [1.847, 6.545, 11.249], [2.022, 5.938, 5.967], [6.277, 7.185, 7.985], [7.772, 8.834, 10.832], [3.202, 4.806, 6.001], [3.911, 0.792, 6.67], [8.727, 9.536, 7.182], [6.411, 2.3, 9.707], [3.847, 7.892, 7.736], [0.87, 10.402, 11.43], [3.892, 2.138, 5.712], [4.679, 3.568, 7.724], [0.535, 7.675, 8.07], [0.061, 2.708, 6.261], [8.35, 0.852, 11.045], [7.195, 4.681, 5.763], [7.486, 8.92, 6.35], [1.434, 8.998, 8.314], [0.747, 5.16, 5.25], [8.15, 6.875, 14.358], [3.81, 9.864, 5.89], [10.496, 7.077, 9.469], [5.746, 0.094, 11.311], [6.283, 8.136, 12.518], [0.104, 8.669, 16.204], [7.202, 4.192, 7.301], [10.064, 4.243, 5.912], [10.285, 5.04, 11.155], [3.445, 6.594, 11.537], [5.148, 2.332, 8.653], [7.341, 6.294, 5.702], [0.371, 0.977, 8.517], [9.115, 1.646, 12.245], [2.032, 0.144, 10.309], [2.702, 7.331, 5.378], [9.688, 4.899, 7.363], [8.979, 2.593, 8.337], [5.714, 4.137, 5.285], [8.734, 3.186, 11.973], [4.011, 5.404, 12.437], [8.194, 4.674, 9.68], [9.943, 1.676, 7.385], [3.555, 7.992, 12.423], [5.21, 1.019, 7.666], [3.554, 10.463, 13.485], [10.014, 0.847, 23.908], [10.149, 9.61, 20.1], [10.042, 4.386, 20.248], [1.265, 3.24, 21.892], [3.018, 4.658, 22.373], [1.265, 1.995, 23.479], [8.271, 7.24, 23.483], [10.186, 5.433, 18.322], [6.517, 4.659, 22.372], [8.23, 3.165, 19.816], [4.593, 1.826, 17.849], [8.26, 8.387, 19.807], [5.99, 4.899, 16.301], [3.088, 0.325, 18.389], [3.175, 4.605, 16.68], [8.276, 8.489, 21.9], [0.964, 3.859, 18.118], [1.267, 5.768, 22.092], [10.018, 9.904, 22.386], [1.268, 8.489, 21.899], [1.217, 2.841, 19.828], [4.734, 6.846, 18.132], [10.021, 8.536, 23.862], [3.016, 8.538, 23.856], [8.266, 1.993, 23.478], [3.015, 3.29, 23.848], [9.821, 7.142, 19.485], [6.532, 5.633, 18.333], [10.016, 3.289, 23.853], [4.766, 0.519, 22.089], [8.187, 9.706, 18.287], [6.667, 7.135, 19.748], [6.497, 9.644, 20.247], [2.961, 9.63, 20.145], [4.833, 8.27, 19.717], [3.171, 5.588, 18.545], [4.768, 5.772, 22.084], [4.329, 2.755, 14.95], [6.514, 3.289, 23.843], [2.941, 4.337, 20.169], [3.014, 9.906, 22.382], [6.499, 0.514, 18.35], [3.021, 6.095, 23.901], [6.57, 4.43, 20.258], [8.268, 0.516, 22.093], [1.427, 6.511, 18.36], [2.274, 0.209, 16.283], [9.94, 1.864, 20.12], [3.016, 0.849, 23.904], [4.849, 9.708, 18.247], [1.264, 0.517, 22.095], [4.764, 3.246, 21.889], [6.516, 9.907, 22.381], [8.214, 1.794, 18.339], [6.518, 6.096, 23.9], [3.127, 7.106, 20.08], [8.272, 3.24, 21.891], [8.269, 5.769, 22.089], [9.767, 0.554, 18.567], [4.722, 2.901, 19.85], [4.765, 1.995, 23.473], [4.769, 7.242, 23.479], [10.017, 6.094, 23.905], [10.018, 4.655, 22.377], [1.197, 1.262, 18.361], [1.268, 7.241, 23.484], [6.392, 1.84, 19.929], [6.519, 8.538, 23.853], [3.044, 1.769, 19.94], [4.767, 8.494, 21.897], [6.514, 0.849, 23.902], [1.379, 8.108, 19.693], [7.761, 5.66, 11.944], [2.408, 8.501, 14.911], [8.233, 9.234, 15.192], [3.282, 3.414, 12.877], [8.279, 4.586, 18.311], [6.836, 0.815, 16.365], [8.366, 0.44, 15.418], [5.907, 6.949, 15.342], [9.015, 7.529, 15.957], [1.142, 2.219, 16.117], [4.926, 4.295, 18.45], [4.633, 3.61, 16.525], [7.534, 7.134, 17.084], [5.416, 0.859, 14.108], [9.894, 6.039, 16.446], [8.624, 1.249, 13.73], [9.831, 0.892, 16.464], [1.352, 9.437, 12.616], [8.064, 7.303, 12.584], [2.024, 8.967, 17.883]]}, "structure_after_r2SCAN": {"cell_angstrom": [10.5, 10.5, 29.0], "elements": "O O O Si O O Si O O Si Si Si O O Si Si O Si O Si O Si Si Si O O Si O Si O O O Si Si O O Si O O Si O O Si O O O O O O O O O O Si O Si Si O O Si O O O O O O O O Si O O O O O O O Hf Hf Hf Hf Hf Hf O Hf O Hf O O O O Hf O Hf O O O Hf O O Hf O O O O O O Hf Hf O O O O Hf Hf O O O O O O O O O O Hf O O O O O Hf Hf Hf Hf O Hf O Hf O O O O O Hf O O O Pb O O Ti Pb Ti Pb O Ti O Pb O O O O Ti O", "tags": "10010000100000111011110111110010001010000100001011110011000110000111010121122221211111121222112222112211111121212121211121222121221122221212122111111111111111111111", "positions_angstrom": [[0.204, 1.375, 11.945], [1.394, 6.51, 7.35], [8.62, 4.161, 5.092], [0.301, 6.544, 10.973], [8.257, 10.079, 8.632], [5.277, 7.773, 5.564], [3.845, 8.242, 6.132], [9.301, 0.424, 6.531], [5.331, 8.51, 9.886], [4.896, 7.31, 8.843], [1.675, 0.043, 8.718], [8.517, 4.153, 8.22], [9.757, 8.275, 7.264], [2.667, 0.768, 7.681], [8.702, 10.032, 10.169], [5.595, 1.676, 10.852], [5.509, 2.523, 12.199], [6.628, 7.547, 6.418], [4.182, 6.305, 9.904], [1.886, 9.15, 15.798], [4.193, 1.979, 9.962], [6.175, 9.025, 11.142], [4.367, 3.67, 6.135], [2.883, 9.151, 13.063], [10.229, 9.693, 10.513], [9.963, 7.381, 12.059], [8.674, 4.717, 11.163], [1.889, 6.38, 11.174], [2.022, 5.938, 5.967], [6.277, 7.185, 7.985], [7.812, 8.849, 10.843], [3.202, 4.806, 6.001], [3.911, 0.792, 6.67], [8.727, 9.536, 7.182], [6.486, 2.325, 9.595], [3.847, 7.892, 7.736], [0.859, 10.489, 11.37], [3.892, 2.138, 5.712], [4.679, 3.568, 7.724], [0.535, 7.675, 8.07], [0.061, 2.708, 6.261], [8.385, 0.926, 10.871], [7.195, 4.681, 5.763], [7.486, 8.92, 6.35], [1.434, 8.998, 8.314], [0.747, 5.16, 5.25], [8.022, 6.896, 14.316], [3.81, 9.864, 5.89], [10.526, 7.09, 9.471], [5.872, 0.123, 11.227], [6.286, 8.235, 12.544], [0.324, 8.765, 15.905], [7.202, 4.192, 7.301], [10.064, 4.243, 5.912], [10.256, 5.027, 11.075], [3.468, 6.565, 11.411], [5.148, 2.332, 8.653], [7.341, 6.294, 5.702], [0.371, 0.977, 8.517], [9.097, 1.753, 12.048], [2.053, 0.196, 10.288], [2.702, 7.331, 5.378], [9.688, 4.899, 7.363], [8.979, 2.593, 8.337], [5.714, 4.137, 5.285], [8.662, 3.264, 11.861], [4.098, 5.539, 12.484], [8.139, 4.755, 9.635], [9.943, 1.676, 7.385], [3.571, 8.056, 12.06], [5.21, 1.019, 7.666], [3.755, 10.483, 13.07], [10.362, 0.797, 23.226], [10.52, 9.549, 19.44], [10.405, 4.322, 19.553], [1.613, 3.19, 21.211], [3.365, 4.607, 21.692], [1.612, 1.945, 22.798], [8.618, 7.189, 22.802], [10.481, 5.434, 17.731], [6.864, 4.608, 21.691], [8.551, 3.036, 19.121], [5.038, 1.584, 17.386], [8.569, 8.201, 19.113], [6.338, 4.996, 15.598], [3.453, 0.275, 17.826], [3.613, 5.191, 15.832], [8.624, 8.439, 21.219], [1.466, 3.99, 17.468], [1.614, 5.718, 21.411], [10.365, 9.854, 21.704], [1.616, 8.439, 21.218], [1.57, 2.844, 19.15], [5.087, 6.75, 17.538], [10.368, 8.486, 23.181], [3.364, 8.488, 23.174], [8.614, 1.942, 22.796], [3.362, 3.24, 23.167], [10.237, 7.005, 19.097], [6.868, 5.58, 17.738], [10.363, 3.238, 23.172], [5.113, 0.469, 21.408], [8.582, 9.587, 17.66], [6.932, 7.027, 19.243], [6.857, 9.566, 19.553], [3.336, 9.578, 19.544], [5.148, 8.17, 19.084], [3.405, 5.589, 17.913], [5.116, 5.722, 21.403], [4.197, 2.796, 14.583], [6.861, 3.239, 23.162], [3.29, 4.294, 19.518], [3.362, 9.856, 21.701], [6.824, 0.357, 17.821], [3.369, 6.045, 23.22], [6.835, 4.361, 19.51], [8.616, 0.466, 21.412], [1.698, 6.563, 17.681], [2.585, 0.159, 15.732], [10.275, 1.822, 19.408], [3.363, 0.799, 23.223], [5.164, 9.546, 17.602], [1.612, 0.467, 21.414], [5.111, 3.195, 21.208], [6.863, 9.856, 21.7], [8.514, 1.647, 17.661], [6.865, 6.045, 23.219], [3.425, 7.03, 19.432], [8.62, 3.19, 21.21], [8.616, 5.718, 21.408], [10.132, 0.465, 17.913], [5.071, 2.818, 19.172], [5.112, 1.945, 22.792], [5.117, 7.192, 22.798], [10.364, 6.044, 23.224], [10.365, 4.605, 21.696], [1.554, 1.294, 17.703], [1.616, 7.19, 22.803], [6.776, 1.783, 19.362], [6.866, 8.487, 23.172], [3.369, 1.737, 19.327], [5.115, 8.444, 21.216], [6.861, 0.799, 23.221], [1.669, 8.057, 19.111], [7.793, 5.809, 11.926], [2.643, 8.398, 14.53], [8.876, 9.094, 14.159], [3.403, 3.383, 12.474], [8.614, 4.448, 17.638], [7.176, 0.29, 15.782], [8.732, 0.228, 14.906], [5.462, 6.934, 14.576], [9.283, 7.502, 15.552], [1.532, 2.182, 15.47], [5.105, 4.179, 17.674], [4.874, 3.957, 15.81], [8.197, 7.074, 17.04], [5.511, 0.925, 14.0], [10.22, 6.073, 15.786], [8.541, 1.294, 13.466], [10.189, 0.861, 15.829], [1.363, 9.568, 12.573], [8.183, 7.482, 12.655], [2.382, 8.94, 17.371]]}, "run_times": ["melt and quench of 2 cells with the learned potential PET-MAD, 64 runs (164 atoms): 3,334 to 6,077 s each on 4 vCPUs (AMD EPYC).", "r²SCAN relaxation, 127 runs (164 atoms): 115 to 1,108 s each on 16 vCPUs (AMD EPYC, Intel Xeon).", "HSE06 single point, 4 runs (164 atoms): 477 to 693 s each on 16 vCPUs (AMD EPYC)."]}